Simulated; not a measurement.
{"formula": "AgBO2", "space_group": "Cc", "property": "piezoelectric response", "method": {"name": "r²SCAN, from the Berry phases and stresses of strained cells, the Born charges and the vibrations at Γ, at 0 K", "program": "dft", "known_error": "In our tests of r²SCAN on three crystals like wurtzite, d₃₃ was 2 to 20% from the measured one, and a soft crystal's coefficients, or those whose electrons' and atoms' parts largely cancel, can be much further off."}, "notes": ["The coefficients are the independent ones of one domain, in Voigt's notation, with x along a and y in the plane of a and b. e is for a held strain, and d for a free crystal.", "The remaining notes are on the crystal's structure and ground state.", "r²SCAN puts Cu's and Ag's filled d levels too high, so such a compound's gap is typically 0.8 to 1.5 eV too narrow, and can close."], "caution": "Some of these results are doubtful; see the notes after them.", "structure": {"cell": {"a": 4.263, "b": 12.31, "c": 4.413, "beta": 99.51}, "sites": [["Ag", "4a", 0, 0.2405, 0], ["B", "4a", 0.1445, 0.0493, 0.6115], ["O", "4a", 0.0832, 0.0366, 0.2938], ["O", "4a", 0.2612, 0.1445, 0.7315]], "relaxed_in": "r²SCAN", "starting_structure": "a calculated one from the Open Quantum Materials Database"}, "values": {"largest_longitudinal_e_C_per_m2": 0.32, "largest_longitudinal_d_pC_per_N": null, "largest_shear_d_pC_per_N": null, "size_of_hydrostatic_d_pC_per_N": null, "largest_longitudinal_g_mV_m_per_N": null, "largest_thickness_coupling_k2_percent": 1.0, "largest_shear_thickness_coupling_k2_percent": null, "largest_clamped_film_e31f_C_per_m2": 0.34, "largest_harvesting_figure_GPa": 2.2, "e_C_per_m2": {"e11": 0.05, "e12": -0.15, "e13": 0.12, "e15": 0.0, "e24": -0.06, "e26": -0.06, "e31": 0.01, "e32": -0.02, "e33": -0.3, "e35": -0.16}, "d_pC_per_N": null, "elastic_constants_GPa": {"C11": 14.7, "C12": 16.9, "C13": 23.8, "C22": 53.6, "C23": 24.6, "C33": 151, "C44": 13.7, "C55": 14.0, "C66": 7.5, "C15": 3.7, "C25": -6.6, "C35": -12.0, "C46": -6.6}}, "ground_state": {"method": "r²SCAN", "program": "dft", "energy_above_hull_meV_per_atom": 63, "magnetic_order": "none"}, "notes_on_the_results": {"notes": ["The longitudinal e is largest in size along (x, y, z) = (0.20, 0.00, 0.98), at −0.32 C/m². Of that, +0.26 comes from the electrons with the atoms held, and −0.58 from the atoms' shifts, to which the vibration at 1199 cm⁻¹ (53% B and 47% O, by kinetic energy) gives −0.35.", "A plate's most nearly longitudinal thickness vibration has a coupling k² of up to 1.0%, with the plate's normal along (x, y, z) = (0.57, 0.73, 0.38). Along it, the static permittivity with the cell held is 5.9, and the stiffness against stretching is 34 GPa. A shear thickness vibration's k² is too unsure to count as a result, since a small error in the forces would change it by more than a quarter.", "In a film that its substrate holds in the plane, the transverse coefficient e₃₁,f, which is the charge on its faces for a stretch in the plane, is up to 0.34 C/m² in size, with the film's normal along (x, y, z) = (0.88, 0.35, 0.34). With that normal, e₃₁,f is +0.34 C/m² for a stretch along (x, y, z) = (−0.40, 0.11, 0.91), against −0.01 for one across that. Of the +0.34, +0.20 comes from the electrons with the atoms held, and +0.14 from the atoms' shifts, to which the vibration at 262 cm⁻¹ (84% O, by kinetic energy) gives +0.34. The harvesting figure e₃₁,f²/ε is up to 2.2 GPa, with the normal along (x, y, z) = (0.88, 0.35, 0.33), where the film's relative permittivity is 5.9.", "The strain coefficients d are too unsure to count one by one, since together they would change by more than a quarter with C₁₁, C₂₂, … C₆₆ each 1 GPa stiffer and the vibrations stiffer by their likely error. Most of that change comes from the elastic constants. So stiffened, the largest longitudinal d would be 17.0 pC/N, a plate's largest voltage coefficient g would be 373 mV m/N and the largest shear coefficient would be 41.5 pC/N. The hydrostatic coefficient is too unsure to count as a result, since a small error in the forces would change it by more than a quarter.", "Those oversensitive figures came out as follows: the shear k² 6.7%, the largest longitudinal d 24.9 pC/N, a plate's largest g 519.6 mV m/N, the largest shear coefficient 65.6 pC/N and the hydrostatic coefficient 19.6 pC/N.", "The remaining notes are on the crystal's structure and ground state.", "Another structure of this formula, one from the Materials Project in space group Pbcn, lies 63 meV per atom below the crystal."]}, "run_times": {"this_property": ["r²SCAN DFPT Γ-point phonons, permittivity and Born charges with their ground state (8 atoms, 135 k-points, further k-points of its own for the field's response): 34 s on 16 vCPUs (AMD EPYC).", "r²SCAN single point with Berry-phase polarisation, 5 runs (8 atoms, 8×8×8 k-mesh): 51 to 54 s each on 4 vCPUs (AMD EPYC), summing to 4.4 min.", "r²SCAN single point with Berry-phase polarisation, 4 runs (8 atoms, 8×8×8 k-mesh): 20 to 28 s each on 16 vCPUs (AMD EPYC), summing to 94 s.", "Together these used 52 vCPU-minutes."]}}